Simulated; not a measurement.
{"formula": "In2SnBi", "space_group": "Pmmn", "property": "Bader charges", "method": {"name": "r²SCAN+rVV10, with Bader's analysis of the density", "program": "our DFT code", "known_error": "In our tests on over 100 crystals, our DFT code's and VASP's mean charges of an element differed by 0.01 e in the median, and by about 0.3 e at most, in perchlorates, where our DFT code's match a calculation with all the electrons."}, "notes": ["Sites are numbered by element in the order of the structure's list, and are given only where an element's atoms differ by 0.05 e or more.", "A Bader charge is not an oxidation state: in a salt it's usually smaller, and in an alloy it also counts how the atoms share the space.", "Our own script averages the atoms' charges, and gives any maximum of the density on a bond between two like atoms of a non-metal or metalloid to those atoms.", "Electrons between the atoms, as in an electride, count as an atom's unless the density has a maximum there.", "The values leave out spin–orbit coupling."], "values": {"mean_charges_e": {"In": 0.18, "Sn": -0.1, "Bi": -0.26}, "charges_of_unlike_sites_e": {"In1": 0.22, "In2": 0.15}, "mean_basin_volumes_Å3": {"In": 25.1, "Sn": 29.2, "Bi": 32.2}}, "structure": {"origin_choice": 2, "cell": {"a": 5.574, "b": 6.093, "c": 6.571}, "sites": [["In", "2a", 0.25, 0.25, 0.1351], ["In", "2b", 0.25, 0.75, 0.6201], ["Sn", "2a", 0.25, 0.25, 0.6173], ["Bi", "2b", 0.25, 0.75, 0.1149]], "relaxed_in": "r²SCAN+rVV10", "starting_structure": "a calculated one from the Alexandria database"}, "ground_state": {"method": "r²SCAN+rVV10", "program": "our DFT code", "energy_above_hull_meV_per_atom": 33, "magnetic_order": "none"}, "notes_on_the_results": {"notes": ["The remaining notes are on the crystal's structure and ground state.", "The crystal's relaxation began in space group P2_1/m with 8 atoms in the primitive cell, and ended within 0.03 Å of the higher symmetry of space group Pmmn."]}, "run_times": {"this_property": ["Our DFT code, r²SCAN+rVV10 single point with Bader charges (8 atoms, 384 k-points): 17 s on 16 vCPUs (AMD EPYC)."]}}